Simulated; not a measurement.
{"series": "On fluorinated β-Ga₂O₃(010), with 11.6 F per nm², BCl₃ hands one Cl after another to one Ga atom", "what_changes": "the number that the atom has already", "about": "These values are gathered from the members' own records, and the series may have further members that aren't given here. A pair of members is compared in the methods that have both. The methods disagree on it if two put it in opposite orders, each by more than any stated margin, and it's otherwise too close to tell if one is within that margin. Signs are counted likewise. A percentage is null where the mean size is within the margin. Agreement between methods doesn't show that they're right.", "quantities": [{"quantity": "the reaction energy, in eV", "methods_and_checks": ["A model of a step in thermal atomic layer etching. Materials and reagents are varied systematically, so this pair needn't be a known or workable etch. A star marks what is bound to the surface. Each gas is the one written molecule, though some would condense or form dimers, as those of Al and Ga do strongly. Plane-wave PAW DFT on slabs in the DFT code, with no zero-point terms. A learned potential proposed the structures, r²SCAN+rVV10 converged them, and any other method is a single point on those. This sort missed our check against the temperatures at which chlorosilanes begin to exchange Cl for F on fluoride powders, which tests only an order. Over 14 cases, the path's highest point over the free reagent in r²SCAN+rVV10 put 16 of 22 like pairs (73%) in the measured order, where the mark was 75% and chance gives 50%. No other reagent or sort of surface was tested. Si(CH₃)₄, which doesn't react, lay above SiCl₄ on 5 of the 5 fluorides that have both values, where the mark was 5 of 6. No single step's measured barrier was found. RPBE has no dispersion term, so can put a state that dispersion binds, as it does a large adsorbed molecule, far too high. The methods' agreement is therefore also counted without it. A search with twice the effort and another seed led DFT to a highest saddle or a product over 0.1 eV lower in 8 of 28 repeated cases (by up to 1.19 eV), and to another sort of outcome in 3. On bare oxides alone, it found a lower one in 4 of 7. "], "members": [{"member": "0", "note": "F* + BCl₃ → Cl* + BFCl₂. It's on the prepared surface, which can rebuild to a lower form. The surface after is in the lowest form that was found with the ligand on that atom, and not the path's own. Its own record lists a doubt.", "r²SCAN+rVV10": -0.99, "rev-vdW-DF2": -0.94, "RPBE": -0.76, "HSE06-D3(BJ)": -1.07, "ωB97M-V": -1.0}, {"member": "1", "note": "F* + BCl₃ → Cl* + BFCl₂. Once the gas had left, the ligand moved to another atom. A first search with the ligand held on the reacting atom put it 0.3 eV higher in r²SCAN+rVV10. It's on the prepared surface, which can rebuild to a lower form.", "r²SCAN+rVV10": -0.93, "HSE06-D3(BJ)": -0.99, "rev-vdW-DF2": -0.88, "RPBE": -0.73, "ωB97M-V": -0.99}, {"member": "2", "note": "F* + BCl₃ → Cl* + BFCl₂. Once the gas had left, the ligand moved to another atom. A first search with the ligand held on the reacting atom put it 1.3 eV higher in r²SCAN+rVV10. It's on the prepared surface, which can rebuild to a lower form. The forms with several ligands are from one search alone. Its starting surface may be metastable.", "r²SCAN+rVV10": -0.94, "HSE06-D3(BJ)": -0.99, "rev-vdW-DF2": -0.89, "RPBE": -0.73, "ωB97M-V": -1.0}], "agreement": {"margin": 0.03, "all methods but RPBE": {"on_each_member's_sign": {"agree": 3, "disagree": 0}, "on_each_pair's_order": {"agree": 0, "disagree": 0, "too_close_to_tell": 3}}, "all methods": {"on_each_member's_sign": {"agree": 3, "disagree": 0}, "on_each_pair's_order": {"agree": 0, "disagree": 0, "too_close_to_tell": 3}}, "rev-vdW-DF2 against r²SCAN+rVV10": {"on_each_member's_sign": {"agree": 3, "disagree": 0}, "on_each_pair's_order": {"agree": 2, "disagree": 0, "too_close_to_tell": 1}, "mean_difference": 0.05, "mean_absolute_difference_as_percent_of_the_mean_size": 5.2, "mean_absolute_difference_in_changes_between_members_as_percent_of_their_mean_size": 0.0}, "HSE06-D3(BJ) against r²SCAN+rVV10": {"on_each_member's_sign": {"agree": 3, "disagree": 0}, "on_each_pair's_order": {"agree": 2, "disagree": 0, "too_close_to_tell": 1}, "mean_difference": -0.0633, "mean_absolute_difference_as_percent_of_the_mean_size": 6.6, "mean_absolute_difference_in_changes_between_members_as_percent_of_their_mean_size": 50.0}, "ωB97M-V against r²SCAN+rVV10": {"on_each_member's_sign": {"agree": 3, "disagree": 0}, "on_each_pair's_order": {"agree": 0, "disagree": 0, "too_close_to_tell": 3}, "mean_difference": -0.0433, "mean_absolute_difference_as_percent_of_the_mean_size": 4.5, "mean_absolute_difference_in_changes_between_members_as_percent_of_their_mean_size": 83.3}, "RPBE against r²SCAN+rVV10": {"on_each_member's_sign": {"agree": 3, "disagree": 0}, "on_each_pair's_order": {"agree": 0, "disagree": 0, "too_close_to_tell": 3}, "mean_difference": 0.213, "mean_absolute_difference_as_percent_of_the_mean_size": 22.4, "mean_absolute_difference_in_changes_between_members_as_percent_of_their_mean_size": 50.0}}}]}